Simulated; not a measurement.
{"formula": "Ti4AlBi2", "space_group": "I4/mcm", "property": "surface energy and work function", "of": {"face": "(1 0 0)", "termination": "Ti, with Bi at 0.70 Å beneath it as cut"}, "method": {"name": "r²SCAN on a slab", "program": "dft", "known_error": "In our r²SCAN tests on four faces of Fe and Ni, work functions were 0.25 to 1.0 eV too low, and Fe's mean surface energy matched measurement; other magnets' are untested."}, "notes": ["The slab was started in the crystal's magnetic order, and no other was tried at the face.", "The surface stress is rough: in our test on one face of a metal, it went from 0.8 to 1.9 N/m with the mesh and the thickness.", "The moments are sizes, for each element's outermost atoms, however deep those lie. Each is within a sphere whose radius is about 0.4 of its atom's shortest bond, so a change in that bond at the face changes the value by that alone.", "The cut breaks 29.8 Ti–Bi (2.91 to 3.05 Å) and 7.5 Ti–Ti (3.10 Å) bonds per nm², for the two new faces together.", "The slab is bare and stoichiometric. A learned potential (PET-OMat) chose its cut and starting positions, from which r²SCAN relaxed it. A reconstruction may have been missed, and no other thickness was tried.", "The values leave out spin–orbit coupling.", "The remaining notes are on the crystal's structure and ground state.", "r²SCAN can give a metal moments that are too large, or that the real one lacks, and can choose the wrong order."], "values": {"surface_energy_J_per_m2": 1.34, "work_function_eV": 4.16, "tensile_surface_stress_averaged_over_directions_N_per_m": 0.6, "outer_atoms_move_out_from_slab_middle_A": {"Ti": -0.12}, "moment_within_spheres_of_topmost_atoms_μB": {"Ti": 0.9}, "their_moment_within_spheres_in_the_crystal_μB": {"Ti": 0.73}}, "structure": {"cell": {"a": 10.641, "c": 5.044}, "sites": [["Ti", "16k", 0.0867, 0.2072, 0], ["Al", "4a", 0, 0, 0.25], ["Bi", "8h", 0.141, 0.641, 0]], "relaxed_in": "r²SCAN", "starting_structure": "a calculated one, made by putting other elements into a structure from the Materials Project or the Crystallography Open Database and relaxing it with the learned potential PET-OMat", "slab": {"atoms": 28, "thickness_A": 10.6, "surface_cell": {"a": 5.04, "b": 10.64, "gamma": 90.0}}}, "ground_state": {"method": "r²SCAN", "program": "dft", "energy_above_hull_meV_per_atom": 0, "magnetic_order": "ferromagnetic"}, "notes_on_the_results": {"notes": ["Another cut of this face gives 1.36 J/m²."]}, "run_times": {"this_property": ["The learned potential PET-OMat, first guess at the structure, which DFT may not use (14 atoms): 9 s on 4 vCPUs (AMD EPYC).", "The learned potential PET-OMat, screening and relaxations of candidate slabs, 3 runs (at most 96 atoms): from 56 s (1 face) to 3.6 min (12 faces) on 16 vCPUs, summing to 5.8 min.", "r²SCAN relaxation in a fixed cell, 4 runs (spin-polarised, cell with vacuum): from 2.0 min (28 atoms, 32 k-points, 7 steps) to 3.2 min (28 atoms, 32 k-points, 6 steps) on 16 vCPUs, summing to 10 min.", "r²SCAN single point, 7 runs (spin-polarised): from 96 s (28 atoms, 66 k-points, cell with vacuum) to 2.4 min (56 atoms, 44 k-points, cell with vacuum) on 16 vCPUs, summing to 14 min.", "Together these used 8.1 vCPU-hours.", "These runs were for 4 cuts of its faces together."]}}